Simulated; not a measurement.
{"material": "amorphous Ge₃₈Sb₁₅Te₄₇", "family": "selector and phase-change alloys", "design": {"base": "Te", "second": "Sb", "second_percent": 15, "third": "Ge", "third_percent": 38, "fourth": null, "fourth_percent": 0}, "nominal_atomic_percent": {"Ge": 38.0, "Sb": 15.0, "Te": 47.0}, "method": "One cell of this glass, which learned potentials quenched from the melt and DFT then relaxed. One cell's values scatter about the glass's. The melts were cooled under a load, which was chosen to bring six trial glasses near their measured densities. So fast a quench leaves more disorder than a real glass has, and the composition may really crystallise or unmix. VASP then calculated the cells in r²SCAN+rVV10 at one k-point, without spin. A cell counts as relaxed if no force is over 0.15 eV/Å. A learned potential proposes how the ions follow a strain or a field, and directions in which it slides are pinned. That can leave one cell's modulus a fifth too high. The moduli are Voigt's averages, an upper bound. Neighbours are counted within 0.4 Å of the sum of their covalent radii but not across four-membered rings, and their means are over the atoms. The mean bond length averages each kind of bond's median. The formation energy is from the elements' crystals and molecules, whose runs had their own cutoff and k-meshes, with no correction. The electrons' responses are plain r²SCAN's. The spectrum is of independent electrons on a finer mesh, with the empty bands raised by HSE06's shift. Tauc's line is fitted where α is 100,000 to 400,000 per cm. The index is at 1550 nm, from that spectrum alone. The index leaves out the defects' absorption, below the Tauc gap or under 0.25 eV in r²SCAN. A nearly gapless cell's index can be a fifth from the others'.", "check_against_measurements": {"summary": "Against measurements on chalcogenide films and glasses, this method's mean error, and its root-mean-square error in a change, were: density 3% low and 4% (32 cases, and 1 with no value); Young's modulus 14% low and 20% (32 cases); index 7% high and 11% (18 cases); dielectric constant κ 4% high and 24% (8 cases, and 2 with no value); Tauc gap 22% low and 29% (27 cases). Over amorphous materials of all sorts, they were 1% high and 2% for 50 bond lengths, and 1% high and 13% for 53 coordination numbers. Between like materials the Tauc gap did no better than predicting no change. There were too few cases to judge dielectric constant κ. No formation energy or thermal conductivity was compared.", "properties": {"density": {"bar": "met", "least_change_taken_as_resolved": "10%"}, "Young's modulus": {"bar": "missed, with an error in a change of 20%, against a bar of 13% and 44% for predicting no change", "least_change_taken_as_resolved": "22%"}, "refractive index": {"bar": "missed, with an error in a change of 11%, against a bar of 3.5% and 22% for predicting no change", "least_change_taken_as_resolved": "13%"}, "mean bond length": {"bar": "missed, with an error in a change of 2.7% among films, against a bar of 2% and 22% for predicting no change", "least_change_taken_as_resolved": "4%"}, "mean coordination number": {"bar": "missed, with an error in a change of 13% (15% among films), against a bar of 10% and 69% for predicting no change", "least_change_taken_as_resolved": "17%"}}, "failed": {"Tauc gap, between like materials": "an error in a change of 29%, against a bar of 9% and 24% for predicting no change"}}, "atoms_in_the_cell": {"Ge": 37, "Sb": 14, "Te": 46}, "density_g_per_cm3": 5.538, "youngs_modulus_gpa": 27.647, "mean_coordination": 2.99, "mean_bond_length_angstrom": 2.7, "formation_energy_ev_per_atom": 0.061, "bulk_modulus_gpa": 20.077, "shear_modulus_gpa": 10.881, "failures": [], "structure_from_the_learned_potential": {"cubic_cell_side_angstrom": 14.391, "positions_angstrom": {"Ge": [[9.789, 6.011, 13.566], [9.01, 6.273, 3.641], [12.353, 11.973, 2.78], [11.136, 5.351, 11.639], [6.637, 10.078, 8.791], [2.504, 14.36, 8.976], [1.084, 9.822, 1.485], [10.553, 0.045, 8.889], [8.505, 0.082, 13.008], [0.036, 7.709, 12.026], [12.119, 3.366, 1.0], [8.33, 9.052, 0.896], [10.559, 4.158, 7.423], [5.623, 5.221, 12.894], [3.266, 10.025, 7.847], [8.471, 1.387, 8.148], [11.792, 6.252, 7.805], [0.169, 10.617, 3.776], [6.975, 11.222, 6.566], [4.075, 6.567, 14.274], [1.959, 13.224, 0.971], [13.407, 7.238, 6.146], [4.171, 11.51, 3.5], [7.646, 6.515, 12.54], [11.26, 6.581, 2.716], [4.803, 13.413, 8.896], [12.792, 2.717, 9.961], [4.247, 12.485, 14.372], [1.396, 7.017, 5.363], [9.071, 12.439, 6.074], [1.559, 8.551, 9.011], [8.727, 8.913, 9.56], [11.794, 0.907, 0.874], [2.992, 4.284, 4.404], [1.797, 6.545, 10.645], [8.067, 7.029, 5.775], [14.298, 2.377, 11.897]], "Sb": [[8.678, 3.686, 4.05], [2.247, 2.506, 8.09], [10.207, 3.342, 10.062], [12.971, 4.553, 3.229], [4.854, 1.357, 4.811], [3.871, 2.14, 0.427], [11.312, 2.86, 4.983], [12.197, 7.465, 10.356], [8.471, 11.82, 1.361], [5.447, 7.588, 5.312], [13.909, 12.26, 9.866], [2.46, 3.799, 10.839], [13.248, 0.201, 13.119], [6.936, 1.879, 11.746]], "Te": [[10.626, 9.675, 11.194], [8.3, 6.379, 10.024], [1.074, 10.041, 11.182], [0.936, 1.214, 0.617], [2.535, 9.365, 5.2], [1.876, 6.12, 2.956], [5.333, 3.891, 3.425], [1.702, 12.876, 3.595], [2.043, 1.872, 4.481], [11.161, 11.615, 0.413], [10.04, 11.211, 3.994], [10.717, 11.976, 7.996], [4.849, 12.744, 6.348], [4.705, 11.165, 10.289], [7.122, 6.952, 1.992], [9.6, 3.944, 0.695], [0.262, 7.614, 0.321], [2.996, 5.466, 6.774], [10.87, 8.061, 0.431], [10.696, 13.825, 11.536], [5.192, 4.452, 10.427], [5.481, 13.586, 2.128], [3.743, 7.821, 11.91], [4.375, 0.74, 12.329], [5.001, 2.407, 7.507], [12.585, 0.212, 3.223], [13.194, 4.506, 13.196], [9.168, 0.542, 1.151], [7.494, 12.113, 13.019], [6.952, 8.921, 13.043], [7.992, 4.556, 6.815], [1.29, 12.411, 7.637], [6.743, 9.901, 4.331], [6.54, 3.197, 14.327], [5.243, 7.935, 8.139], [7.275, 13.854, 9.63], [13.723, 9.291, 7.742], [1.502, 13.743, 11.296], [0.162, 11.664, 14.287], [9.657, 8.687, 7.073], [3.74, 9.956, 1.263], [12.379, 8.483, 4.109], [8.465, 0.501, 5.611], [2.404, 4.47, 14.094], [13.01, 0.766, 8.246], [13.89, 4.781, 8.73]]}}, "structure_relaxed_by_dft": {"cubic_cell_side_angstrom": 14.545, "positions_angstrom": {"Ge": [[9.899, 6.161, 13.577], [8.947, 6.366, 3.714], [12.4, 12.179, 2.759], [11.339, 5.515, 11.689], [6.729, 10.215, 8.805], [2.425, 14.473, 9.1], [0.9, 9.985, 1.581], [10.756, 0.094, 8.944], [8.717, 0.089, 12.952], [0.004, 7.766, 12.241], [12.205, 3.54, 1.065], [8.367, 9.113, 0.891], [10.639, 4.333, 7.519], [5.69, 5.3, 12.926], [3.326, 10.074, 7.946], [8.566, 1.39, 8.323], [11.836, 6.459, 7.932], [14.431, 10.783, 3.827], [7.017, 11.399, 6.59], [4.169, 6.689, 14.349], [1.991, 13.313, 1.04], [13.53, 7.232, 6.185], [4.068, 11.554, 3.703], [7.713, 6.65, 12.582], [11.21, 6.766, 2.84], [4.881, 13.706, 8.998], [12.898, 2.856, 10.03], [4.318, 12.551, 0.221], [1.396, 6.944, 5.339], [9.159, 12.631, 6.094], [1.692, 8.449, 9.097], [8.843, 9.04, 9.533], [11.923, 1.047, 0.843], [3.175, 4.18, 4.435], [1.715, 6.447, 10.795], [7.947, 7.099, 5.861], [14.432, 2.619, 11.979]], "Sb": [[8.813, 3.713, 4.067], [2.257, 2.524, 8.205], [10.307, 3.475, 10.177], [12.931, 4.782, 3.391], [5.07, 1.188, 4.952], [4.04, 2.133, 0.453], [11.417, 2.984, 5.159], [12.372, 7.706, 10.426], [8.561, 11.953, 1.212], [5.24, 7.709, 5.311], [14.178, 12.122, 10.24], [2.554, 3.744, 10.994], [13.583, 0.4, 13.309], [6.973, 1.876, 11.773]], "Te": [[10.643, 9.85, 11.254], [8.345, 6.533, 10.037], [1.362, 9.954, 11.353], [1.073, 1.197, 0.707], [2.537, 9.347, 5.344], [1.889, 5.893, 2.948], [5.568, 3.758, 3.48], [1.607, 12.953, 3.664], [2.264, 1.738, 4.539], [11.296, 11.801, 0.376], [10.081, 11.425, 3.974], [10.953, 12.221, 7.914], [4.835, 12.868, 6.465], [4.843, 11.31, 10.302], [7.104, 7.009, 1.982], [9.706, 4.086, 0.571], [0.281, 7.71, 0.444], [3.044, 5.443, 6.805], [10.959, 8.116, 0.468], [11.043, 14.224, 11.6], [5.276, 4.495, 10.46], [5.492, 13.621, 2.484], [3.809, 7.772, 11.864], [4.553, 0.576, 12.541], [5.035, 2.271, 7.755], [12.685, 0.244, 3.196], [13.318, 4.647, 13.363], [9.299, 0.565, 0.996], [7.791, 12.212, 12.962], [6.937, 9.023, 13.221], [8.044, 4.538, 6.787], [1.198, 12.416, 7.871], [6.743, 9.955, 4.436], [6.645, 3.244, 14.327], [5.319, 8.04, 8.149], [7.449, 13.854, 9.648], [13.972, 9.262, 7.904], [1.533, 13.856, 11.489], [0.176, 11.834, 14.404], [9.764, 8.679, 7.073], [3.595, 10.042, 1.417], [12.345, 8.656, 4.279], [8.528, 0.578, 5.724], [2.574, 4.47, 14.324], [13.146, 0.949, 8.267], [13.998, 4.922, 8.796]]}}, "run_times": ["melt and quench on a learned NEP in LAMMPS, and an anneal on PET-MAD-S 1.6, 6 runs (97 to 103 atoms): 684 to 1,153 s each on 4 vCPUs (AMD EPYC, Intel Xeon).", "r²SCAN+rVV10 relaxation in VASP, 6 runs (97 to 103 atoms): 594 to 1,274 s each on 16 vCPUs (AMD EPYC, Intel Xeon).", "r²SCAN response to a field in VASP, with no result, 2 runs: 77 to 100 s each on 16 vCPUs (AMD EPYC).", "r²SCAN+rVV10 elastic constants in VASP, 6 runs (97 to 103 atoms): 901 to 1,356 s each on 16 vCPUs (AMD EPYC, Intel Xeon).", "HSE06 levels in VASP, 4 runs (97 to 103 atoms): 156 to 191 s each on 16 vCPUs (AMD EPYC, Intel Xeon).", "r²SCAN optical spectrum in VASP, 4 runs (97 to 103 atoms): 507 to 706 s each on 16 vCPUs (AMD EPYC, Intel Xeon).", "r²SCAN response to a field in VASP, 2 runs (103 atoms): 1,828 to 4,593 s each on 16 vCPUs (AMD EPYC, Intel Xeon).", "r²SCAN+rVV10 force constants in VASP, 2 runs (103 atoms): 599 to 694 s each on 16 vCPUs (AMD EPYC)."]}